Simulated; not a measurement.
{"formula": "SrBi2IrO6", "space_group": "P2_1/c", "property": "orbital make-up of the electronic states", "method": {"name": "r²SCAN, with Löwdin's projections of the states", "program": "our DFT code", "known_error": "In our tests on 61 crystals, our DFT code and VASP agreed within 0.05 eV on a centre and 1 point on a share nine times in ten, but another choice of orbitals often changes a share by 10 to 60% of itself, and typically moves a centre by 0.1 eV, or by 0.3 for an early metal's d and 0.7 for a metal's p."}, "notes": ["Our DFT code projects the states on free atoms' orbitals, made orthogonal by Löwdin's method, and our own script averages over energy, so counts and shares are approximate.", "A shell's centre is the mean energy of the middle 80% of its filled states, over all its element's atoms, and its marks are the means around their 10% and 90% points. Its count includes its share of the bonds, so a formally empty shell has one too.", "What a shell has below the lowest energy that is counted, as in the 2s bands of N, O and F, is left out, so its count can be short.", "Energies are from the valence-band top, and states are counted down to −12 eV, or −17 for Bi 6s. A shell may have gaps between its marks, so its centre is a mean and needn't be a level. Weight in a distant band can pull a mark far out, and the centre too.", "The shares of the highest filled and the lowest empty state are means over any states that are degenerate with them. Those within 0.3 eV can differ, since a flatter band nearby can outweigh that state.", "The rest of the states lies in shells that aren't named, such as most elements' outer s, or in no orbital, as between the atoms. Most metals' empty p shells aren't projected on, so their neighbours' counts and shares take in part of that weight.", "The empty d shell of Sr is projected on for the shares, and not for the counts.", "The d shell of Sr is wide enough to take in part of the neighbours' states, so its weight in the filled states can be too high.", "These states are calculated without spin–orbit coupling, which would split Bi 6p and Ir 5d.", "The remaining notes are on the crystal's structure and ground state.", "The magnetic orders were compared without spin–orbit coupling, which is strong on Ir, and can change which is lowest.", "r²SCAN can choose the wrong magnetic order, or give one to a crystal that really has none."], "caution": "The crystal's structure or ground state is in some doubt; see the notes after the results.", "values": {"filled_shells": {"Bi 6s": {"electrons_per_atom": 1.7, "centre_eV": -9.8, "lower_mark_eV": -11.3, "upper_mark_eV": -2.9}, "Bi 6p": {"electrons_per_atom": 1.5, "centre_eV": -4.53, "lower_mark_eV": -6.7, "upper_mark_eV": -0.9}, "Ir 5d": {"electrons_per_atom": 6.7, "centre_eV": -3.42, "lower_mark_eV": -6.6, "upper_mark_eV": -0.4}, "O 2p": {"electrons_per_atom": 5.0, "centre_eV": -4.04, "lower_mark_eV": -6.6, "upper_mark_eV": -1.9}}, "shares_within_0.3_eV_of_the_valence_band_top_percent": {"Ir 5d": 47, "O 2p": 38, "Bi 6p": 10, "Bi 6s": 3, "Sr 4d": 1, "the rest": 2}, "shares_within_0.3_eV_of_the_conduction_band_bottom_percent": {"Ir 5d": 60, "O 2p": 31, "Bi 6p": 4, "Sr 4d": 2, "Bi 6s": 1, "the rest": 3}, "shares_of_the_highest_filled_state_percent": {"O 2p": 41, "Ir 5d": 37, "Bi 6p": 13, "Bi 6s": 4, "Sr 4d": 1, "the rest": 4}, "shares_of_the_lowest_empty_state_percent": {"Ir 5d": 60, "O 2p": 28, "Bi 6p": 6, "Sr 4d": 2, "the rest": 3}}, "structure": {"cell": {"a": 5.643, "b": 6.397, "c": 9.87, "beta": 123.76}, "sites": [["Sr", "2a", 0, 0, 0], ["Bi", "4e", 0.2244, 0.0568, 0.7179], ["Ir", "2d", 0.5, 0, 0.5], ["O", "4e", 0.1673, 0.0954, 0.2843], ["O", "4e", 0.1916, 0.6494, 0.0125], ["O", "4e", 0.4109, 0.2315, 0.6014]], "relaxed_in": "r²SCAN", "starting_structure": "a calculated one from the Alexandria database"}, "ground_state": {"method": "r²SCAN", "program": "our DFT code", "energy_above_hull_meV_per_atom": 65, "magnetic_order": "antiferromagnetic"}, "notes_on_the_results": {"notes": ["The remaining notes are on the crystal's structure and ground state.", "The ground state's band edges weren't searched for again with spin–orbit coupling, so its gap with that may be too wide.", "Without a U, the gap in r²SCAN of a compound with moments on an open d shell can be several times too narrow."]}, "run_times": {"this_property": ["Our DFT code, r²SCAN single point with density of states, 2 runs (40 atoms, 60 k-points, 324-point k-mesh for the density of states, spin-polarised): 4.7 to 4.8 min each on 16 vCPUs (AMD EPYC).", "Of these, the runs added for the analysis of the shells (methods run: r²SCAN) used 77 vCPU-minutes.", "Of these, the runs added for the analysis of the band edges (methods run: r²SCAN) used 74 vCPU-minutes.", "A calculation may also rest on runs that weren't added for it."]}}